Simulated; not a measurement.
{"formula": "NpH2Br8", "space_group": "C2/m", "property": "Mössbauer parameters", "of": {"nucleus": "237Np"}, "method": {"name": "r²SCAN+rVV10", "program": "dft", "known_error": "In our tests its isomer shifts missed 6 measured ones by 6 mm/s on average, of a range of 92."}, "notes": ["The parameters are for atoms at rest. They are calculated with harder PAW data than usual. Velocities are for the γ ray of 59.54 keV. The coupling is eQVzz, for the ground level's tabulated quadrupole moment Q of +3886 mb (Stone, IAEA, INDC(NDS)-0833, 2021).", "The isomer shift is against NpAl₂, from the density at the nucleus by a straight line that is fitted to the measured shifts of 6 sites. So few sites, of which only one is in a metal, make the known error itself unsure. The one of Np(VI) was missed by 16 mm/s when it was left out of the fit. We haven't compared this nucleus's calculated couplings with measured ones.", "Spin–orbit coupling is left out, which can move the gradients at and beside Np. In our tests it moved some heavy elements' by next to nothing, and Bi's in Bi₂Se₃ by over half.", "The gradients are those of the magnetic state, whose order, uneven filling of the orbitals or slight distortion can give a site a gradient or an asymmetry that the structure's symmetry forbids.", "The remaining notes are on the crystal's structure and ground state.", "A partly filled 5f shell has several states in r²SCAN, and a calculation can end in one that is up to 0.1 eV per atom above the lowest, with another gap and another ranking of the magnetic orders.", "The ground state's moments on neptunium are the spins alone, without the orbital moments that spin–orbit coupling brings. The real moments on neptunium, and their order, may be quite different, or they may vanish.", "r²SCAN puts the filled 5f levels of neptunium too high and the empty ones too low, so the real gap may be much wider than r²SCAN's, as it was by 1.5 to 2 eV in our tests of three dioxides.", "r²SCAN+rVV10 can choose the wrong magnetic order, or give one to a crystal that really has none."], "caution": "The crystal's structure or ground state is in some doubt; see the notes after the results.", "structure": {"cell": {"a": 13.36, "b": 7.797, "c": 6.321, "beta": 89.69}, "sites": [["Np", "2a", 0, 0, 0], ["H", "4i", 0.2374, 0, 0.2989], ["Br", "4i", 0.1625, 0, 0.769], ["Br", "4i", 0.3442, 0, 0.2903], ["Br", "8j", 0.0784, 0.2373, 0.2413]], "relaxed_in": "r²SCAN+rVV10", "starting_structure": "a calculated one from the Open Quantum Materials Database"}, "values": {"sites": {"Np": {"isomer_shift_mm_per_s": -33, "quadrupole_coupling_mm_per_s": null}}}, "ground_state": {"method": "r²SCAN+rVV10", "program": "dft", "energy_above_hull_meV_per_atom": 46, "magnetic_order": "antiferromagnetic"}, "notes_on_the_results": {"notes": ["At Np the calculation gives a quadrupole coupling eQVzz of +4.24 mm/s, from Vzz = +2.16 at 89° to its shortest bond (to Br) and η = 0.29, with Vzz in 10²¹ V/m².", "No quadrupole coupling is given as a value, since the f shell may be partly filled, and this calculation can't be relied on for which of its orbitals are filled.", "No hyperfine field is given, since at Np it usually comes mostly from the 5f electrons' orbital moment, which needs spin–orbit coupling.", "The remaining notes are on the crystal's structure and ground state.", "The crystal's relaxation moved far from the starting structure."]}, "run_times": {"this_property": ["r²SCAN+rVV10 single point with electric field gradients (22 atoms, 64 k-points, spin-polarised, 800 eV cutoff): 13 min on 16 vCPUs (Intel Xeon)."]}}